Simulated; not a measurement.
{"formula": "CrCo4Al5", "space_group": "P4/mmm", "property": "magnetic moments under pressure", "method": {"name": "r²SCAN, from cells of slightly less and more volume with the shape and atoms relaxed, at 0 K", "program": "dft", "known_error": "In our tests of r²SCAN on three strongly magnetic metals, the net moment's fall with pressure was within 12% of the measured one in two of them, but three times too small in YFe₂, and in 29 crystals whose d ln m/d ln V was 1 or more, another meta-GGA found no magnetic order in half, and typically differed by a factor of two in the rest."}, "notes": ["The remaining notes are on the crystal's structure and ground state.", "r²SCAN puts the magnetic metals Cr, Fe and Co too low in energy beside many of their compounds, so one that has been made can seem unstable, most of all where that element is among its competing phases.", "r²SCAN can give a metal moments that are too large, or that the real one lacks, and can choose the wrong order."], "structure": {"cell": {"a": 2.802, "c": 15.37}, "sites": [["Cr", "1a", 0, 0, 0], ["Co", "2g", 0, 0, 0.2161], ["Co", "2g", 0, 0, 0.4058], ["Al", "1d", 0.5, 0.5, 0.5], ["Al", "2h", 0.5, 0.5, 0.1225], ["Al", "2h", 0.5, 0.5, 0.3114]], "relaxed_in": "r²SCAN", "starting_structure": "a calculated one from the Alexandria database"}, "values": {"log_moment_slope_with_log_volume": 2.1, "hydrostatic_bulk_modulus_GPa": 146}, "ground_state": {"method": "r²SCAN", "program": "dft", "energy_above_hull_meV_per_atom": 23, "magnetic_order": "antiferromagnetic"}, "notes_on_the_results": {"notes": ["With 2% less and more volume (steps of 0.02 in ln V), and the shape and atoms relaxed, in the same magnetic order, the pressure changes by +3.07 and −2.79 GPa, which is a bulk modulus of 146 GPa. Each 1% of volume changes a by 0.25% and c by 0.51%.", "The integral of the spin density's size, which is 0.68 μB per atom, changes by −4.19% when squeezed and by +4.23% when stretched, so d ln m/d ln V is 2.10."]}, "run_times": {"this_property": ["r²SCAN relaxation in a fixed cell, 5 runs (20 atoms, 392 k-points, spin-polarised): from 22 s (2 steps) to 34 s (3 steps) on 16 vCPUs (AMD EPYC), summing to 2.3 min."]}}